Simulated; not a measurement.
{"film": "amorphous In–Ga oxide (In:Ga = 3:1)", "defect": "one added H", "method": "Plane-wave PAW DFT in VASP 6.6.1, with the potentials In_d, Ga_d_GW, Zn, O and H, at 450 eV, in a periodic amorphous cell of about 72 metal atoms, made self-consistent at the one k-point (¼, ¼, ¼). Each run begins with a rough one in PBEsol, which in a charged cell gives a BRMIX warning, as it starts from neutral atoms. Every run is a single point at a structure that r²SCAN relaxed in our DFT code, in a cell that a learned potential had quenched. A defect's structure is a minimum from a search about one site. It needn't be the lowest there, nor its charge the stable one. The cell has one defect for about 100 O, and a uniform background cancels any charge. Its O are matched to the perfect film's by the least movement, which also names any vacant site, and a distance from the defect is from the nearest of that site and its H. r²SCAN and LAK are meta-GGAs, and HSE06 is a screened hybrid. A quadrupole coupling, as NMR sees it, is C_Q = eQV_zz/h, where V_zz is the largest principal value in size of the electric field gradient at the nucleus, with the atoms at rest and no spin. η is that tensor's asymmetry, from 0 to 1, and near 1 the sign of C_Q means little. Q is 2.85783 for ²H, −25.58 for ¹⁷O, 772 for ¹¹⁵In, 107 for ⁷¹Ga and 122 for ⁶⁷Zn, in mb (Pyykkö, Mol. Phys. 116, 1328, 2018), the last good to 8%. The cores are frozen, so their polarisation is left out. The atoms described are any H, any hydroxyl's O, the nearest metal to any H on metal and, where electrons are trapped, the nearby metal or pair of metals whose spheres gain most s electrons in r²SCAN. Beside an H, those must also match the metals that hold the electrons in our DFT code. If that leaves no O or no metal, the most changed one is added, which is that within 4 Å whose 1s level the defect moves most, up or down. In, Ga and Zn count as bonded to O within 2.65, 2.35 and 2.5 Å, and to H within 2.45, 2.2 and 2.25, and H to O within 1.3.", "film's_making": "The film is modelled by 8 cubic, periodic and stoichiometric cells of 180 atoms, with no surface and no hydrogen of their own. A learned potential cooled each from a melt, at 10 K/ps from 1,900 to 700 K, at no pressure. r²SCAN relaxed the cells to zero pressure, though a cube keeps a shear stress of about 1 GPa, and aged them: it put a vacancy (neutral, and +2) or a proton at each O, or a hydride beside each metal atom, relaxed, undid that and relaxed again, and kept any form that was over 0.04 eV lower with no O–O or metal–metal bond. A wider search can still find lower ones. A sputtered or ALD film isn't made so, and its structure may differ.", "known_errors": "Against PySCF's r²SCAN with all electrons in 11 small molecules, the gradients at In, Ga and Zn were on average 10 to 12% too small with the usual potentials, and 2 to 4% with semicore ones, which free the next s and p shells. With either they were about 4% too small at O, and 3% too large at H. In four cells of amorphous InGaZnO₄, semicore potentials raised In's by 10%, Ga's by 9% and Zn's by 4%. No value here is corrected for that. In five defects' cells with the usual potentials, a cutoff of 600 eV or four k-points moved an element's in r²SCAN by under 1% on average. No larger cell was tried, and no second code has repeated a film.", "lab_check": "Against seven measured couplings of Zn, Ga and O in crystalline oxides and hydroxides, r²SCAN's median miss was 20%, which misses our bar of 15%, LAK's 20% and HSE06's 18%. r²SCAN's were 20 to 26% too small at three Ga, 43% at the one Zn, and up to 17% too large at three O. With semicore potentials, which we tried afterwards, its median miss was 18%. We found none at In or H, or in a film.", "series": "Quadrupole couplings: added H atoms in amorphous In–Ga oxide (In:Ga = 3:1)", "cell": {"name": "cell 3, site 142", "atoms_with_no_defect": "In54 Ga18 O108", "side_Å": 13.35, "film's_density_g/cm³": 6.51}, "charge": "−1", "hydrogen_is": "H on metal", "atoms_within_4_Å_of_the_defect_or_described_below,_by_their_numbers_in_this_cell,_xyz_in_Å": "H 180: 0.00 0.00 0.00; Ga 64: -0.30 -0.82 1.27; O 104: 0.12 -0.96 -2.26; O 139: 1.78 1.77 -0.78; O 142: -1.50 2.00 -1.08; O 168: 0.05 0.46 2.73; O 106: -2.14 -0.66 1.74; O 94: 0.44 -2.52 1.34; Ga 56: 0.24 2.67 -1.37; In 13: 1.78 0.26 -2.42; Ga 68: 2.71 1.21 0.79; O 176: 2.53 -0.32 1.75; O 129: 2.55 -1.38 -1.10; O 149: -2.70 -1.24 -1.20; Ga 63: -1.64 -0.91 -2.61; O 169: -0.14 3.28 0.92; In 28: 2.47 -2.28 0.89; Ga 70: -1.88 2.97 0.44; In 49: -3.70 0.18 0.41; O 179: 0.77 2.04 -3.17; In 46: 0.62 2.62 2.82; O 151: -2.94 2.02 1.57; In 47: 1.27 -2.69 -2.55", "about_this_form": ["This form came from a search for H on metal, which usually isn't the lowest at this charge: in r²SCAN a hydroxyl beside a metal–metal bond is often lower."], "nuclei": [{"nucleus": "²H of atom 180", "is": "an H on metal", "neighbours_(and_how_many_O_each_metal_has)": "Ga at 1.54 Å (3 O); nearest O at 2.46 and 2.63 Å", "C_Q_MHz": {"r²SCAN": 0.084, "LAK": 0.088, "HSE06": 0.084}, "η": {"r²SCAN": 0.03, "LAK": 0.03, "HSE06": 0.03}}, {"nucleus": "¹⁷O of atom 94", "is": "the most changed O within 4 Å", "neighbours_(and_how_many_O_each_metal_has)": "Ga at 1.86 Å (3 O), In at 2.09 Å (5 O), In at 2.43 Å (6 O)", "from_the_defect_Å": 2.89, "in_the_perfect_film": "Ga at 1.80 Å (4 O), In at 2.09 Å (5 O), In at 2.34 Å (6 O)", "moved_from_there_Å": 0.21, "in_the_perfect_film_in_r²SCAN": {"C_Q_MHz": 5.94, "η": 0.8}, "C_Q_MHz": {"r²SCAN": 5.77, "LAK": 5.37, "HSE06": 6.09}, "η": {"r²SCAN": 0.72, "LAK": 0.76, "HSE06": 0.7}}, {"nucleus": "⁷¹Ga of atom 64", "is": "the nearest metal to an H on metal", "neighbours": "O at 1.86, 1.91 and 1.97 Å; H at 1.54 Å; nearest metal In at 3.15 Å", "from_the_defect_Å": 1.54, "in_the_perfect_film": "O at 1.80, 1.87, 1.91 and 1.92 Å; nearest metal In at 3.09 Å", "moved_from_there_Å": 1.13, "in_the_perfect_film_in_r²SCAN": {"C_Q_MHz": -24.7, "η": 0.1}, "C_Q_MHz": {"r²SCAN": 29.9, "LAK": 30.0, "HSE06": 30.9}, "η": {"r²SCAN": 0.83, "LAK": 0.83, "HSE06": 0.83}}], "other_atoms_within_4_Å": {"columns": "the atom (and its neighbours), its distance from the defect in Å, C_Q in MHz in the perfect film in r²SCAN, the same here in r²SCAN, LAK and HSE06, and η here in r²SCAN", "rows": ["O 104 (In2Ga) 2.46 5.23 5.94 5.56 6.15 0.31", "O 139 (In2Ga2, was InGa2) 2.63 -3.98 -3.46 -3.30 -3.56 0.44", "O 142 (InGa2) 2.72 3.83 4.30 4.07 4.45 0.69", "O 168 (In3Ga) 2.77 4.85 3.42 3.23 3.56 0.13", "O 106 (In3Ga) 2.83 -2.47 -1.39 -1.38 -1.39 0.88", "Ga 56 (4 O) 3.01 22.6 22.8 23.1 23.5 0.54", "In 13 (6 O) 3.02 -184 -213 -213 -224 0.59", "Ga 68 (4 O) 3.07 21.1 24.3 24.2 25.2 0.05", "O 176 (In2Ga) 3.09 5.02 4.97 4.64 5.16 0.35", "O 129 (In4) 3.10 4.12 4.03 3.80 4.22 0.47", "O 149 (InGa2) 3.20 6.07 5.70 5.36 5.89 0.25", "Ga 63 (4 O) 3.21 20.6 19.0 19.0 19.6 0.64", "O 169 (In2Ga) 3.41 1.58 1.20 1.13 -1.29 0.93", "In 28 (5 O) 3.47 101 -78 -78 -81 0.72", "Ga 70 (4 O) 3.54 14.4 15.1 15.2 15.7 0.13", "In 49 (6 O) 3.72 -280 -311 -309 -328 0.10", "O 179 (In3Ga) 3.85 -1.98 -2.02 -2.01 -2.04 0.45", "In 46 (6 O) 3.90 198 124 121 131 0.83", "O 151 (In3Ga) 3.90 -1.82 1.78 1.68 1.84 0.89", "In 47 (6 O) 3.92 168 153 152 162 0.94"]}, "run_times": ["r²SCAN ground state, with core levels and field gradients, in VASP, 2 runs (180 to 181 atoms): 660 to 702 s each on 16 vCPUs (Intel Xeon).", "LAK ground state, with core levels and field gradients, in VASP (181 atoms): 885 s on 16 vCPUs (Intel Xeon).", "HSE06 ground state, with core levels and field gradients, in VASP (181 atoms): 2,661 s on 16 vCPUs (AMD EPYC)."]}